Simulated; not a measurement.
{"formula": "Y(SeO3)F", "space_group": "P2_1/c", "property": "band gap under pressure", "method": {"name": "r²SCAN, from cells of slightly less and more volume with the shape and atoms relaxed, at 0 K", "program": "dft", "known_error": "In our tests of r²SCAN on nine mostly stiff crystals without moments, the gap's dE/d ln V was on average 1.0 eV from the measured one and its dE/dP 7 meV per GPa, though a soft crystal's error per GPa can be many times that."}, "notes": ["The remaining notes are on the crystal's structure and ground state.", "The gap in r²SCAN is typically 20 to 30% too narrow, by our tests."], "caution": "Some of these results are doubtful; see the notes after them.", "structure": {"cell": {"a": 6.589, "b": 6.911, "c": 7.193, "beta": 98.97}, "sites": [["Y", "4e", 0.1407, 0.1399, 0.324], ["Se", "4e", 0.3522, 0.6181, 0.2893], ["O", "4e", 0.1761, 0.032, 0.6495], ["O", "4e", 0.1781, 0.6957, 0.7804], ["O", "4e", 0.488, 0.1848, 0.3602], ["F", "4e", 0.166, 0.1167, 0.0241]], "relaxed_in": "r²SCAN", "starting_structure": "a calculated one from the Materials Project"}, "values": {"gap_slope_with_pressure_meV_per_GPa": -3.8, "gap_slope_with_log_volume_eV": 0.25, "least_direct_gap_slope_with_log_volume_eV": 0.36, "hydrostatic_bulk_modulus_GPa": 66.3}, "ground_state": {"method": "r²SCAN", "program": "dft", "energy_above_hull_meV_per_atom": 3, "band_gap_eV": 4.84, "magnetic_order": "none"}, "notes_on_the_results": {"notes": ["With 2% less and more volume (steps of 0.02 in ln V), and the shape and atoms relaxed, the pressure changes by +1.41 and −1.24 GPa, which is a bulk modulus of 66.3 GPa. Each 1% of volume changes a by 0.19%, b by 0.43% and c by 0.33%, and the angles too.", "The r²SCAN gap changes by −6 meV when squeezed and by +4 meV when stretched, so dE/d ln V is 0.25 eV and dE/dP is −3.8 meV per GPa.", "The least direct gap changes by −8 meV when squeezed and by +6 meV when stretched, so its dE/d ln V is 0.36 eV and its dE/dP is −5.5 meV per GPa.", "A slope of under 1 eV in the volume is within the method's error, so even its sign is unsure."]}, "run_times": {"this_property": ["r²SCAN relaxation in a fixed cell, 7 runs (24 atoms, 126 k-points): from 22 s (2 steps) to 43 s (6 steps) on 16 vCPUs (AMD EPYC), summing to 3.9 min.", "r²SCAN single point with band energies, 3 runs (24 atoms, 36 k-points, bands at 52 k-points): 13 to 14 s each on 16 vCPUs (AMD EPYC), summing to 40 s.", "Together these used 73 vCPU-minutes."]}}